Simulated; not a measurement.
{"formula": "Ag4SiO4", "space_group": "P4_2/n", "property": "point defect", "of": {"defect": "As on Si's site"}, "method": {"name": "r²SCAN supercell at one k-point, searched from several starting structures in PBEsol, relaxed in VASP, given its energies by single points in our DFT code, corrected for its size, and set against HSE06's band edges", "program": "VASP 6.6.1 for the supercells' structures, with our DFT code for their energies, our DFT code for the band edges and the permittivity, and pydefect 0.10.1 for the correction", "known_error": "Twenty donors' levels were 0.15 eV from measured ones on average, but the seven deeper than 0.1 eV were 0.4 off and the worst 1.4; formation energies were 0.5 eV off for Schottky and Frenkel pairs, nearly all in halides, and a like calculation of neutral oxygen vacancies was 0.8 eV off. All those tests but the oxygen vacancies' had VASP's energies for the supercells, and not our DFT code's. The cells weren't relaxed again in our DFT code, which would usually change the energies only slightly."}, "notes": ["Charges from +1 to −1 were calculated, in a supercell of 72 atoms whose images lie 10.5 Å apart. There, at one mean-value k-point, away from Γ, VASP relaxed eight defect structures with PBEsol, and then, with r²SCAN, the best at each charge that the defect held. A relaxation stops, often at its first step in the second functional, once it is predicted to gain under 4 meV more in the first or 8 meV in the second, and that gain is counted. One that runs out of steps may have up to 50 meV left. The size correction (after Kumagai and Oba) uses a static permittivity of 8.6 to 9.1 by axis.", "Only the nearest neighbours are listed, so longer bonds may be left out.", "The remaining notes are on the crystal's structure and ground state.", "r²SCAN puts Cu's and Ag's filled d levels too high, so such a compound's gap is typically 0.8 to 1.5 eV too narrow, and can close."], "caution": "Some of these results are doubtful; see the notes after them.", "structure": {"origin_choice": 2, "cell": {"a": 7.415, "c": 4.758}, "sites": [["Ag", "8g", 0.0733, 0.6389, 0.208], ["Si", "2a", 0.25, 0.25, 0.25], ["O", "8g", 0.0794, 0.1871, 0.0549]], "relaxed_in": "r²SCAN", "starting_structure": "a measured one from the Crystallography Open Database"}, "values": {"host_band_gap_eV": 1.85, "stable_charges": [1, 0], "transition_levels": [{"charges": "+1/0", "above_valence_band_eV": 1.71, "below_conduction_band_eV": 0.14, "kind": "shallow donor"}], "formation_energy_with_fermi_level_at_valence_band_top_eV": {"+1": -0.31, "0": 1.4, "-1": 3.64}, "formation_energy_with_fermi_level_in_mid_gap_eV": 0.61, "growth_for_these_energies": {"chemical_potentials_from_elements_at_0_K_eV": {"As": -4.21, "Si": -8.22}, "in_equilibrium_with": ["solid SiO₂ from the Materials Project", "solid Ag₃O from the Materials Project", "solid Ag₃AsO₄ from the Materials Project"]}}, "ground_state": {"method": "r²SCAN", "program": "our DFT code", "energy_above_hull_meV_per_atom": 0, "magnetic_order": "none"}, "notes_on_the_results": {"notes": ["Aligned by the mean electrostatic potential, HSE06's valence-band top lies 0.68 eV below r²SCAN's, and its conduction-band bottom 0.20 eV above r²SCAN's, whose gap is 0.97 eV with the supercell's settings. Unless it is said below, a deep level stays put while those edges move, so its depth changes by that edge's shift.", "The formation energies and levels are from single points in our DFT code with r²SCAN, at the same k-point, on the structures that VASP relaxed: the perfect cell's and the defect's at charges of +1 and −1. The elements' energies are our DFT code's too, as the chemical potentials are. The structures, the spins, the orbitals that decide which states count and the band masses are VASP's. So are r²SCAN's own gap and band edges above. Any other structure's energy is VASP's, plus the two codes' difference at the nearest of those charges.", "The level (+1/0) is shallow: no deeper state of its electron was found by a search that began in PBEsol, and a hydrogen-like model with a calculated band mass of 0.83 free-electron masses binds it by roughly 0.14 eV. No negative state was found to be stable in the gap (though the crossing (+1/−1) lies only 0.13 eV inside the conduction band).", "At a charge of +1, it has 4 O at 1.70 Å, where Si had 4 O at 1.64 Å.", "At a charge of −1 it or the atoms near it can rearrange, but the best such structure that was found misses being stable by 0.39 eV where it comes nearest: it has 4 O at 1.79 to 1.90 Å, where Si had 4 O at 1.64 Å, and lies 0.4 Å off the site.", "By these energies the crystal can't form from O₂ at 1000 K and 1 bar (−1.10 eV for O), so the growth that needs the least of that gas is taken, whether or not it is the best.", "These further numbers aren't settled. A state at a charge of 0 isn't counted, since some of the charge is in a band. If it is counted, then by r²SCAN's own states, at +1, 0 and −1, (+1/0) lies 0.14 eV below the conduction-band bottom. A carrier in a wide orbital is counted from its band edge there, and moves with it from r²SCAN to HSE06. The energy of so spread an electron depends on the cell. At its one k-point, the perfect crystal's lowest empty level lies 0.28 eV above the conduction-band bottom.", "With the Fermi level less than 0.31 eV above the valence-band top its energy is below zero, so it would form until it had pushed the Fermi level back."]}, "run_times": {"this_property": ["Our DFT code, r²SCAN single point, 4 runs: from 9 s (18 atoms, 45 k-points) to 32 s (72 atoms, 1 k-point, charged cell) on 4 vCPUs, summing to 89 s.", "Our DFT code, HSE06 single point with band energies (18 atoms, 54 k-points, bands at 2 k-points): 82 s on 16 vCPUs (AMD EPYC).", "Our DFT code, r²SCAN single point with band energies (18 atoms, 64 k-points, bands at 4 k-points): 10 s on 4 vCPUs (AMD EPYC).", "Our DFT code, r²SCAN DFPT Γ-point phonons, permittivity and Born charges with their ground state (18 atoms, 90 k-points, further k-points of its own for the field's response): 4.6 min on 4 vCPUs (Intel Xeon 6975P-C).", "pydefect, finite-size charge corrections, 7 runs: 2 to 3 s each on 4 vCPUs (AMD EPYC), summing to 17 s.", "Its runs, timed or not, include those on the perfect crystal, and any on an element, but not those behind its hull of competing phases."]}}